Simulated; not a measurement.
{"series": "dissociative adsorption, as the crystal changes (reaction: Si₂H₆(g) → Si₂H₅* + H*; face: (001)-2×1; cover of the other sites: none; site: the two atoms of one dimer; strain: strained by +1.5% in its plane)", "what_changes": "the crystal", "about": "These values are gathered from the members' own records, and the series may have further members that aren't given here. A pair of members is compared in the methods that have both. The methods disagree on it if two put it in opposite orders, each by more than any stated margin, and it's otherwise too close to tell if one is within that margin. Signs are counted likewise. A percentage is null where the mean size is within the margin. Agreement between methods doesn't show that they're right.", "quantities": [{"quantity": "the barrier from the lowest earlier minimum on the surface to the saddle, in eV", "methods_and_checks": ["Plane-wave PAW DFT on slabs in the DFT code, with no zero-point terms. A learned potential proposed the structures, r²SCAN+rVV10 converged them, and any other method is a single point on those. This sort of step missed our check against measurements. Against 3 measured activation energies of hydrides' and HCl's sticking on Si(001) and Ge(001), with zero-point terms added and the lowest of our mechanisms for each, r²SCAN+rVV10 was off by 0.33 eV on average (98% of their mean size), and too low in each. On the same structures the error was 0.26 eV (77%) in HSE06-D3(BJ), 0.21 eV (62%) in rev-vdW-DF2, 0.19 eV (57%) in RPBE. An apparent activation energy of sticking is only a rough measure of the saddle's energy from the gas. RPBE has no dispersion term, so can put a state that dispersion binds, as it does a large adsorbed molecule, far too high. The methods' agreement is therefore also counted without it."], "members": [{"member": "Ge, at the two atoms of one dimer (bare Ge and bare Ge)", "r²SCAN+rVV10": 0.46, "HSE06-D3(BJ)": 0.6, "rev-vdW-DF2": 0.55, "RPBE": 0.3}, {"member": "Si, at the two atoms of one dimer (bare Si and bare Si)", "note": "Its own record lists a doubt.", "r²SCAN+rVV10": 0.17, "HSE06-D3(BJ)": 0.22, "rev-vdW-DF2": 0.26, "RPBE": 0.16}], "agreement": {"margin": 0.03, "all methods but RPBE": {"on_each_member's_sign": {"agree": 2, "disagree": 0}, "on_each_pair's_order": {"agree": 1, "disagree": 0}}, "all methods": {"on_each_member's_sign": {"agree": 2, "disagree": 0}, "on_each_pair's_order": {"agree": 1, "disagree": 0}}, "HSE06-D3(BJ) against r²SCAN+rVV10": {"on_each_member's_sign": {"agree": 2, "disagree": 0}, "on_each_pair's_order": {"agree": 1, "disagree": 0}, "mean_difference": 0.095, "mean_absolute_difference_as_percent_of_the_mean_size": 30.2, "mean_absolute_difference_in_changes_between_members_as_percent_of_their_mean_size": 31.0}, "rev-vdW-DF2 against r²SCAN+rVV10": {"on_each_member's_sign": {"agree": 2, "disagree": 0}, "on_each_pair's_order": {"agree": 1, "disagree": 0}, "mean_difference": 0.09, "mean_absolute_difference_as_percent_of_the_mean_size": 28.6, "mean_absolute_difference_in_changes_between_members_as_percent_of_their_mean_size": 0.0}, "RPBE against r²SCAN+rVV10": {"on_each_member's_sign": {"agree": 2, "disagree": 0}, "on_each_pair's_order": {"agree": 1, "disagree": 0}, "mean_difference": -0.085, "mean_absolute_difference_as_percent_of_the_mean_size": 27.0, "mean_absolute_difference_in_changes_between_members_as_percent_of_their_mean_size": 51.7}}}, {"quantity": "the largest rise on the whole way from the reactants to the products, any desorption included, in eV", "methods_and_checks": ["Plane-wave PAW DFT on slabs in the DFT code, with no zero-point terms. A learned potential proposed the structures, r²SCAN+rVV10 converged them, and any other method is a single point on those. This sort of step missed our check against measurements. Against 3 measured activation energies of hydrides' and HCl's sticking on Si(001) and Ge(001), with zero-point terms added and the lowest of our mechanisms for each, r²SCAN+rVV10 was off by 0.33 eV on average (98% of their mean size), and too low in each. On the same structures the error was 0.26 eV (77%) in HSE06-D3(BJ), 0.21 eV (62%) in rev-vdW-DF2, 0.19 eV (57%) in RPBE. An apparent activation energy of sticking is only a rough measure of the saddle's energy from the gas. RPBE has no dispersion term, so can put a state that dispersion binds, as it does a large adsorbed molecule, far too high. The methods' agreement is therefore also counted without it."], "members": [{"member": "Ge, at the two atoms of one dimer (bare Ge and bare Ge)", "r²SCAN+rVV10": 0.46, "HSE06-D3(BJ)": 0.6, "rev-vdW-DF2": 0.55, "RPBE": 0.67}, {"member": "Si, at the two atoms of one dimer (bare Si and bare Si)", "note": "Its own record lists a doubt.", "r²SCAN+rVV10": 0.17, "HSE06-D3(BJ)": 0.22, "rev-vdW-DF2": 0.26, "RPBE": 0.28}], "agreement": {"margin": 0.03, "all methods but RPBE": {"on_each_member's_sign": {"agree": 2, "disagree": 0}, "on_each_pair's_order": {"agree": 1, "disagree": 0}}, "all methods": {"on_each_member's_sign": {"agree": 2, "disagree": 0}, "on_each_pair's_order": {"agree": 1, "disagree": 0}}, "HSE06-D3(BJ) against r²SCAN+rVV10": {"on_each_member's_sign": {"agree": 2, "disagree": 0}, "on_each_pair's_order": {"agree": 1, "disagree": 0}, "mean_difference": 0.095, "mean_absolute_difference_as_percent_of_the_mean_size": 30.2, "mean_absolute_difference_in_changes_between_members_as_percent_of_their_mean_size": 31.0}, "rev-vdW-DF2 against r²SCAN+rVV10": {"on_each_member's_sign": {"agree": 2, "disagree": 0}, "on_each_pair's_order": {"agree": 1, "disagree": 0}, "mean_difference": 0.09, "mean_absolute_difference_as_percent_of_the_mean_size": 28.6, "mean_absolute_difference_in_changes_between_members_as_percent_of_their_mean_size": 0.0}, "RPBE against r²SCAN+rVV10": {"on_each_member's_sign": {"agree": 2, "disagree": 0}, "on_each_pair's_order": {"agree": 1, "disagree": 0}, "mean_difference": 0.16, "mean_absolute_difference_as_percent_of_the_mean_size": 50.8, "mean_absolute_difference_in_changes_between_members_as_percent_of_their_mean_size": 34.5}}}, {"quantity": "the saddle's energy from the gas, in eV", "methods_and_checks": ["Plane-wave PAW DFT on slabs in the DFT code, with no zero-point terms. A learned potential proposed the structures, r²SCAN+rVV10 converged them, and any other method is a single point on those. This sort of step missed our check against measurements. Against 3 measured activation energies of hydrides' and HCl's sticking on Si(001) and Ge(001), with zero-point terms added and the lowest of our mechanisms for each, r²SCAN+rVV10 was off by 0.33 eV on average (98% of their mean size), and too low in each. On the same structures the error was 0.26 eV (77%) in HSE06-D3(BJ), 0.21 eV (62%) in rev-vdW-DF2, 0.19 eV (57%) in RPBE. An apparent activation energy of sticking is only a rough measure of the saddle's energy from the gas. RPBE has no dispersion term, so can put a state that dispersion binds, as it does a large adsorbed molecule, far too high. The methods' agreement is therefore also counted without it."], "members": [{"member": "Ge, at the two atoms of one dimer (bare Ge and bare Ge)", "r²SCAN+rVV10": -0.09, "HSE06-D3(BJ)": -0.15, "rev-vdW-DF2": 0.11, "RPBE": 0.67}, {"member": "Si, at the two atoms of one dimer (bare Si and bare Si)", "note": "Its own record lists a doubt.", "r²SCAN+rVV10": -0.46, "HSE06-D3(BJ)": -0.6, "rev-vdW-DF2": -0.36, "RPBE": 0.28}], "agreement": {"margin": 0.03, "all methods but RPBE": {"on_each_member's_sign": {"agree": 1, "disagree": 1}, "on_each_pair's_order": {"agree": 1, "disagree": 0}}, "all methods": {"on_each_member's_sign": {"agree": 0, "disagree": 2}, "on_each_pair's_order": {"agree": 1, "disagree": 0}}, "HSE06-D3(BJ) against r²SCAN+rVV10": {"on_each_member's_sign": {"agree": 2, "disagree": 0}, "on_each_pair's_order": {"agree": 1, "disagree": 0}, "mean_difference": -0.1, "mean_absolute_difference_as_percent_of_the_mean_size": 36.4, "mean_absolute_difference_in_changes_between_members_as_percent_of_their_mean_size": 21.6}, "rev-vdW-DF2 against r²SCAN+rVV10": {"on_each_member's_sign": {"agree": 1, "disagree": 1}, "on_each_pair's_order": {"agree": 1, "disagree": 0}, "mean_difference": 0.15, "mean_absolute_difference_as_percent_of_the_mean_size": 54.5, "mean_absolute_difference_in_changes_between_members_as_percent_of_their_mean_size": 27.0}, "RPBE against r²SCAN+rVV10": {"on_each_member's_sign": {"agree": 0, "disagree": 2}, "on_each_pair's_order": {"agree": 1, "disagree": 0}, "mean_difference": 0.75, "mean_absolute_difference_as_percent_of_the_mean_size": 272.7, "mean_absolute_difference_in_changes_between_members_as_percent_of_their_mean_size": 5.4}}}, {"quantity": "the adsorption energy, in eV", "methods_and_checks": ["Plane-wave PAW DFT on slabs in the DFT code, with no zero-point terms. A learned potential proposed the structures, r²SCAN+rVV10 converged them, and any other method is a single point on those. This sort of step missed our check against measurements. Against 3 measured activation energies of hydrides' and HCl's sticking on Si(001) and Ge(001), with zero-point terms added and the lowest of our mechanisms for each, r²SCAN+rVV10 was off by 0.33 eV on average (98% of their mean size), and too low in each. On the same structures the error was 0.26 eV (77%) in HSE06-D3(BJ), 0.21 eV (62%) in rev-vdW-DF2, 0.19 eV (57%) in RPBE. An apparent activation energy of sticking is only a rough measure of the saddle's energy from the gas. RPBE has no dispersion term, so can put a state that dispersion binds, as it does a large adsorbed molecule, far too high. The methods' agreement is therefore also counted without it."], "members": [{"member": "Ge, at the two atoms of one dimer (bare Ge and bare Ge)", "r²SCAN+rVV10": -0.55, "HSE06-D3(BJ)": -0.75, "rev-vdW-DF2": -0.45, "RPBE": 0.37}, {"member": "Si, at the two atoms of one dimer (bare Si and bare Si)", "note": "Its own record lists a doubt.", "r²SCAN+rVV10": -0.63, "HSE06-D3(BJ)": -0.82, "rev-vdW-DF2": -0.62, "RPBE": 0.12}], "agreement": {"margin": 0.03, "all methods but RPBE": {"on_each_member's_sign": {"agree": 2, "disagree": 0}, "on_each_pair's_order": {"agree": 1, "disagree": 0}}, "all methods": {"on_each_member's_sign": {"agree": 0, "disagree": 2}, "on_each_pair's_order": {"agree": 1, "disagree": 0}}, "HSE06-D3(BJ) against r²SCAN+rVV10": {"on_each_member's_sign": {"agree": 2, "disagree": 0}, "on_each_pair's_order": {"agree": 1, "disagree": 0}, "mean_difference": -0.195, "mean_absolute_difference_as_percent_of_the_mean_size": 33.1, "mean_absolute_difference_in_changes_between_members_as_percent_of_their_mean_size": 12.5}, "rev-vdW-DF2 against r²SCAN+rVV10": {"on_each_member's_sign": {"agree": 2, "disagree": 0}, "on_each_pair's_order": {"agree": 1, "disagree": 0}, "mean_difference": 0.055, "mean_absolute_difference_as_percent_of_the_mean_size": 9.3, "mean_absolute_difference_in_changes_between_members_as_percent_of_their_mean_size": 112.5}, "RPBE against r²SCAN+rVV10": {"on_each_member's_sign": {"agree": 0, "disagree": 2}, "on_each_pair's_order": {"agree": 1, "disagree": 0}, "mean_difference": 0.835, "mean_absolute_difference_as_percent_of_the_mean_size": 141.5, "mean_absolute_difference_in_changes_between_members_as_percent_of_their_mean_size": 212.5}}}, {"quantity": "the reaction energy, in eV", "methods_and_checks": ["Plane-wave PAW DFT on slabs in the DFT code, with no zero-point terms. A learned potential proposed the structures, r²SCAN+rVV10 converged them, and any other method is a single point on those. This sort of step missed our check against measurements. Against 3 measured activation energies of hydrides' and HCl's sticking on Si(001) and Ge(001), with zero-point terms added and the lowest of our mechanisms for each, r²SCAN+rVV10 was off by 0.33 eV on average (98% of their mean size), and too low in each. On the same structures the error was 0.26 eV (77%) in HSE06-D3(BJ), 0.21 eV (62%) in rev-vdW-DF2, 0.19 eV (57%) in RPBE. An apparent activation energy of sticking is only a rough measure of the saddle's energy from the gas. RPBE has no dispersion term, so can put a state that dispersion binds, as it does a large adsorbed molecule, far too high. The methods' agreement is therefore also counted without it."], "members": [{"member": "Ge, at the two atoms of one dimer (bare Ge and bare Ge)", "r²SCAN+rVV10": -1.8, "HSE06-D3(BJ)": -1.95, "rev-vdW-DF2": -1.41, "RPBE": -0.79}, {"member": "Si, at the two atoms of one dimer (bare Si and bare Si)", "note": "Its own record lists a doubt.", "r²SCAN+rVV10": -2.62, "HSE06-D3(BJ)": -2.77, "rev-vdW-DF2": -2.39, "RPBE": -1.67}], "agreement": {"margin": 0.03, "all methods but RPBE": {"on_each_member's_sign": {"agree": 2, "disagree": 0}, "on_each_pair's_order": {"agree": 1, "disagree": 0}}, "all methods": {"on_each_member's_sign": {"agree": 2, "disagree": 0}, "on_each_pair's_order": {"agree": 1, "disagree": 0}}, "HSE06-D3(BJ) against r²SCAN+rVV10": {"on_each_member's_sign": {"agree": 2, "disagree": 0}, "on_each_pair's_order": {"agree": 1, "disagree": 0}, "mean_difference": -0.15, "mean_absolute_difference_as_percent_of_the_mean_size": 6.8, "mean_absolute_difference_in_changes_between_members_as_percent_of_their_mean_size": 0.0}, "rev-vdW-DF2 against r²SCAN+rVV10": {"on_each_member's_sign": {"agree": 2, "disagree": 0}, "on_each_pair's_order": {"agree": 1, "disagree": 0}, "mean_difference": 0.31, "mean_absolute_difference_as_percent_of_the_mean_size": 14.0, "mean_absolute_difference_in_changes_between_members_as_percent_of_their_mean_size": 19.5}, "RPBE against r²SCAN+rVV10": {"on_each_member's_sign": {"agree": 2, "disagree": 0}, "on_each_pair's_order": {"agree": 1, "disagree": 0}, "mean_difference": 0.98, "mean_absolute_difference_as_percent_of_the_mean_size": 44.3, "mean_absolute_difference_in_changes_between_members_as_percent_of_their_mean_size": 7.3}}}]}